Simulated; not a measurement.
{"formula": "ZnMnGa4S8", "space_group": "C2", "property": "electronic permittivity and Born charges", "method": {"name": "HSE06 perturbation theory, with the ions held, on the structure from r²SCAN, in its magnetic order and averaged over that order's domains", "program": "dft", "known_error": "In our tests of HSE06 on 15 magnetic insulators, beside four in which it gave no value or didn't finish, the electronic permittivity was typically 6% from the measured one, and no crystal's mean error was much over 10%, except in two compounds of Eu, whose values were 20 and 51% too high."}, "notes": ["The indices and the reflectance, at normal incidence, hold well below the gap and above the vibrations, and the polarisability is by Clausius and Mossotti's relation. A single permittivity is a mean over directions, and the single index and the reflectance follow from the mean electronic permittivity. The principal indices are listed lowest first, and the birefringence is their spread.", "Tensors have x along a and y in the plane of a and b, and a Born tensor is that of the atom at its site's listed position, with a row for each direction of the field. An element's sites are numbered in the structure's order.", "The structure's stability wasn't tested in HSE06.", "The remaining notes are on the crystal's structure and ground state.", "r²SCAN can choose the wrong magnetic order, or give one to a crystal that really has none."], "caution": "Some of these results are doubtful; see the notes after them.", "values": {"electronic_permittivity": 5.21, "refractive_index": 2.28, "principal_refractive_indices": [2.277, 2.278, 2.295], "birefringence": 0.018, "reflectance_below_the_gap": 0.153, "electronic_polarisability_Å3_per_formula_unit": 41.8, "electronic_permittivity_tensor": [[5.19, 0, 0], [0, 5.27, 0], [0, 0, 5.18]], "born_charges_e": [{"site": "Zn", "mean": 2.05, "tensor": [[2.22, 0, 0.3], [0, 1.73, 0], [-0.28, 0, 2.21]]}, {"site": "Mn", "mean": 1.9, "tensor": [[2.03, 0, 0.25], [0, 1.62, 0], [-0.28, 0, 2.04]]}, {"site": "Ga1", "mean": 2.67, "tensor": [[2.75, 0, -0.5], [0, 2.56, 0], [0.5, 0, 2.7]]}, {"site": "Ga2", "mean": 2.69, "tensor": [[2.72, 0, -0.5], [0, 2.58, 0], [0.49, 0, 2.78]]}, {"site": "Ga3", "mean": 2.67, "tensor": [[2.42, 0.01, 0.22], [0.02, 3.16, -0.03], [-0.22, 0.01, 2.42]]}, {"site": "S1", "mean": -1.86, "tensor": [[-1.48, -0.61, 0.13], [-0.57, -1.87, 0.13], [0.12, 0.14, -2.23]]}, {"site": "S2", "mean": -1.8, "tensor": [[-1.44, -0.61, 0.11], [-0.54, -1.83, 0.14], [0.12, 0.12, -2.13]]}, {"site": "S3", "mean": -1.82, "tensor": [[-2.15, -0.13, -0.12], [-0.16, -1.85, -0.55], [-0.12, -0.63, -1.46]]}, {"site": "S4", "mean": -1.84, "tensor": [[-2.21, -0.13, -0.12], [-0.1, -1.85, -0.56], [-0.11, -0.6, -1.47]]}]}, "structure": {"cell": {"a": 7.604, "b": 10.358, "c": 7.605, "beta": 90.03}, "sites": [["Zn", "2a", 0, 0, 0], ["Mn", "2b", 0, 0.4992, 0.5], ["Ga", "2a", 0, 0.4989, 0], ["Ga", "2b", 0, 1.0004, 0.5], ["Ga", "4c", 0.2493, 0.2497, 0.7534], ["S", "4c", 0.001, 0.8708, 0.7453], ["S", "4c", 0.0039, 0.3673, 0.2401], ["S", "4c", 0.241, 0.1322, 0.4994], ["S", "4c", 0.2445, 0.6283, 0.9959]], "relaxed_in": "r²SCAN", "starting_structure": "a guess, made by putting other elements into another crystal's structure, and relaxing or resizing it with learned potentials"}, "ground_state": {"method": "r²SCAN", "program": "dft", "energy_above_hull_meV_per_atom": 1, "magnetic_order": "antiferromagnetic"}, "notes_on_the_results": {"notes": ["Those differ slightly, which adds to the error of any difference between the runs, and can by itself fail a check.", "The field's k-mesh was a little too coarse. So HSE06's response is corrected by half of the change that PBEsol+U shows from that mesh to a converged one, since HSE06's electronic permittivity changed by about that share in our tests. Uncorrected, the mean electronic permittivity is 5.14.", "The remaining notes are on the crystal's structure and ground state.", "Without a U, the gap in r²SCAN of a compound with moments on an open d shell can be several times too narrow."]}, "run_times": {"this_property": ["HSE06 single point (28 atoms, 12 k-points, spin-polarised): 52 s on 16 vCPUs (AMD EPYC).", "HSE06 DFPT permittivity and Born charges with their ground state (28 atoms, 12 k-points, spin-polarised): 34 min on 32 vCPUs (AMD EPYC).", "PBEsol+U single point, 2 runs (28 atoms, spin-polarised): 22 s (20 k-points) and 80 s (72 k-points) on 16 vCPUs (Intel Xeon).", "PBEsol+U single point with band energies, 2 runs (28 atoms, 72 k-points, spin-polarised): 80 s (bands at 7 k-points) and 3.2 min (bands at 84 k-points) on 16 vCPUs (Intel Xeon).", "PBEsol+U DFPT permittivity and Born charges with their ground state (28 atoms, 12 k-points, spin-polarised): 4.1 min on 16 vCPUs (Intel Xeon).", "PBEsol+U DFPT permittivity and Born charges with their ground state (28 atoms, 36 k-points, further k-points of its own for the field's response, spin-polarised): 12 min on 16 vCPUs (Intel Xeon).", "Together these used 24 vCPU-hours."]}}